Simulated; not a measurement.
{"formula": "CdTe", "space_group": "P6_422", "property": "electronic permittivity and Born charges", "method": {"name": "HSE06 perturbation theory, with the ions held, on the structure from r²SCAN+rVV10", "program": "dft", "known_error": "In our tests of HSE06 on 19 crystals without moments, the electronic permittivity was typically 2% from the measured one, and at worst 35% too low."}, "notes": ["The indices and the reflectance, at normal incidence, hold well below the gap and above the vibrations, and the polarisability is by Clausius and Mossotti's relation. A single permittivity is a mean over directions, and the single index and the reflectance follow from the mean electronic permittivity. The principal indices are listed lowest first, and the birefringence is their spread.", "Tensors have x along a and y in the plane of a and b, and a Born tensor is that of the atom at its site's listed position, with a row for each direction of the field.", "The structure's stability wasn't tested in HSE06.", "The values leave out spin–orbit coupling.", "The remaining notes are on the crystal's structure and ground state.", "A real form can lie above another if it is made at high pressure or temperature. DFT can also misrank two forms, as r²SCAN puts rutile above anatase, and hcp Co above bcc.", "Without spin–orbit coupling, a narrow gap in r²SCAN+rVV10 of a compound of Sb, Te, Hg or Tl can be too wide as well as too narrow."], "caution": "Some of these results are doubtful; see the notes after them.", "structure": {"cell": {"a": 4.526, "c": 10.426}, "sites": [["Cd", "3c", 0.5, 0, 0], ["Te", "3d", 0.5, 0, 0.5]], "relaxed_in": "r²SCAN+rVV10", "starting_structure": "a calculated one from the Materials Project"}, "values": {"electronic_permittivity": 9.33, "refractive_index": 3.05, "principal_refractive_indices": [2.95, 2.95, 3.251], "birefringence": 0.301, "reflectance_below_the_gap": 0.257, "electronic_polarisability_Å3_per_formula_unit": 10.8, "electronic_permittivity_tensor": [[8.7, 0, 0], [0, 8.7, 0], [0, 0, 10.6]], "born_charges_e": [{"site": "Cd", "mean": 2.52, "tensor": [[1.79, 0, 0], [0, 3.0, 0], [0, 0, 2.76]]}, {"site": "Te", "mean": -2.52, "tensor": [[-1.7, 0, 0], [0, -3.1, 0], [0, 0, -2.76]]}]}, "measured": ["Measured on CdTe (F-43m): electronic permittivity 7.13.", "Measured on CdTe (zincblende, F-43m): electronic permittivity 7.2 (300 K).", "Measured on CdTe (phase not stated): electronic permittivity 7.2 (80 K).", "Measured on CdTe (F-43m): refractive index 2.67 (infrared).", "Measured on CdTe (zincblende, F-43m): refractive index 2.75 (at 1400 nm, 300 K).", "Measured on CdTe (F-43m): refractive index 2.74 (single crystal, average index)."], "ground_state": {"method": "r²SCAN+rVV10", "program": "dft", "energy_above_hull_meV_per_atom": 72, "magnetic_order": "none"}, "notes_on_the_results": {"notes": ["Where the gap without exact exchange is narrow or closed, as it is here, HSE06's electronic permittivity can be far off.", "The remaining notes are on the crystal's structure and ground state.", "The crystal's relaxation began in space group P3_121 with 6 atoms in the primitive cell, and ended within 0.03 Å of the higher symmetry of space group P6_422.", "The crystal lies 72 meV per atom above another structure of this formula, a measured one (COD 9008840) in space group F-43m."]}, "run_times": {"this_property": ["HSE06 single point (6 atoms, 75 k-points): 25 s on 16 vCPUs (AMD EPYC).", "HSE06 DFPT permittivity and Born charges with their ground state (6 atoms, 75 k-points, 2,592-point k-mesh for the field's response in a reduced basis, 18-point k-mesh for the exact exchange in that response): 17 min on 32 vCPUs (AMD EPYC).", "Together these used 8.9 vCPU-hours."]}}